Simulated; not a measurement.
{"formula": "InNb(PO4)2(SO4)", "space_group": "Cc", "property": "effective masses", "method": {"name": "r²SCAN without spin–orbit coupling or phonons, as the bare bands' conductivity masses, averaged over each edge's carriers at 300 K", "program": "The DFT code and BoltzTraP2 26.3.1"}, "notes": ["A carrier's mass is the harmonic mean over directions.", "The distance to the next band is the least at one k-point, among the states within 0.1 eV of the edge.", "A density-of-states mass gives the effective density of states at 300 K, and can lie under the conductivity mass where a band isn't parabolic.", "Values are capped at 50 mₑ. A heavier mass is only rough, and the interpolation's noise can make it far too light.", "Coordinates of k are in the reciprocal axes of the conventional cell.", "The remaining notes are on the crystal's structure and ground state.", "In a wide-gap oxide of Ti, V, Nb, Ta, Mo or W, the gap in r²SCAN is typically 0 to 15% below the measured edge of absorption, by our tests."], "caution": "Some of these results are doubtful; see the notes after them.", "values": {"electron_mass_mₑ": 4.8, "electron_masses_by_direction_mₑ": {"along c": 2.7, "along b": 4.3, "normal to the bc plane": "over 50"}, "electron_density_of_states_mass_mₑ": 5.7, "effective_density_of_conduction_states_at_300_K_per_cm3": 3.4e+20, "conduction_bottom_at": "zone-boundary point k = (1, 0, 0)", "distance_to_the_next_conduction_band_eV": 0.05, "hole_mass_mₑ": 23, "hole_masses_by_direction_mₑ": {"along c": 9.8, "along b": "over 50", "normal to the bc plane": "over 50"}, "hole_density_of_states_mass_mₑ": 18, "effective_density_of_valence_states_at_300_K_per_cm3": 1.9e+21, "valence_top_at": "near k = (0, 0.71, 0)", "distance_to_the_next_valence_band_eV": 0.0}, "structure": {"cell": {"a": 14.676, "b": 8.518, "c": 9.393, "beta": 121.67}, "sites": [["In", "4a", 0.0067, 0.2468, 0.0164], ["Nb", "4a", 0.2063, 0.2594, 0.6153], ["P", "4a", 0.1075, 0.4661, 0.8146], ["P", "4a", 0.4629, 0.3919, 0.8121], ["S", "4a", 0.2503, 0.0977, 0.3179], ["O", "4a", 0.0243, 0.4349, 0.1754], ["O", "4a", 0.064, 0.3407, 0.8734], ["O", "4a", 0.0564, 0.1983, 0.4653], ["O", "4a", 0.1788, 0.2072, 0.1877], ["O", "4a", 0.1889, 0.4281, 0.4663], ["O", "4a", 0.1781, 0.3858, 0.754], ["O", "4a", 0.2403, 0.1092, 0.4673], ["O", "4a", 0.2203, 0.0671, 0.7561], ["O", "4a", 0.3595, 0.1236, 0.3604], ["O", "4a", 0.3591, 0.2917, 0.7541], ["O", "4a", 0.4462, 0.4487, 0.3613], ["O", "4a", 0.4841, 0.3996, 0.6724]], "relaxed_in": "r²SCAN", "starting_structure": "a calculated one from the Materials Project"}, "ground_state": {"method": "r²SCAN", "program": "dft", "energy_above_hull_meV_per_atom": 35, "magnetic_order": "none"}, "notes_on_the_results": {"notes": ["Electrons, whose edge lies at the zone-boundary point k = (1, 0, 0): 2.66 mₑ along c, 4.28 along b and 70 normal to the bc plane, with a harmonic mean of 4.81. Their density-of-states mass, with all bands and valleys, is 5.68 mₑ. At the edge's own wavevector, the next band lies 0.29 eV higher. Among the states within 0.1 eV of the edge, that vertical distance falls to about 0.05 eV.", "The valence band comes within 0.02 eV of its top at the zone-boundary point k = (1, 0, 0) too.", "Holes, whose edge lies at a point near k = (0, 0.71, 0): 9.81 mₑ along c, 56 along b and 110 normal to the bc plane, with a harmonic mean of 23.2. Their band comes within 0.02 eV of that edge at the zone-boundary point k = (1, 0, 0), where the gap counts as direct. Their density-of-states mass, with all bands and valleys, is 17.9 mₑ. At the edge's own wavevector, the next band lies 0.19 eV lower. Among the states within 0.1 eV of the edge, that vertical distance falls to zero.", "The remaining notes are on the crystal's structure and ground state.", "The crystal's relaxation moved far from the starting structure."], "on_the_method": {"known_error": "We have no test on bands as narrow as its electrons' and holes', whose masses depend strongly on the functional, and whose real carriers often hop as small polarons."}}, "run_times": {"this_property": ["r²SCAN single point with band energies, 5 runs (34 atoms, 24 k-points): from 23 s (bands at 39 k-points) to 1.8 min (bands at 320 k-points) on 16 vCPUs (AMD EPYC), summing to 6.3 min.", "r²SCAN single point with band energies (34 atoms, 24 k-points, bands at 1 k-point): 33 s on 4 vCPUs (AMD EPYC).", "BoltzTraP2, band interpolation and Boltzmann transport (34 atoms, 12 bands, 404 irreducible k-points): 9 s on 4 vCPUs (AMD EPYC).", "Together these used 1.7 vCPU-hours."]}}